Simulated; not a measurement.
{"formula": "FePdBr4", "space_group": "I-4", "property": "band gap", "method": {"name": "HSE06, without phonons or spin–orbit coupling", "program": "dft", "known_error": "In our tests on 44 magnetic insulators of 3d metals, HSE06 missed the measured gap, mostly an edge of absorption, by 0.7 eV on average, and was usually too wide."}, "notes": ["Whether the gap is direct is judged in the zone of the magnetic cell, which is twice as large as the crystal's primitive cell and folds its bands.", "The remaining notes are on the crystal's structure and ground state.", "r²SCAN+U+rVV10 can choose the wrong magnetic order, or give one to a crystal that really has none."], "structure": {"cell": {"a": 7.014, "c": 6.852}, "sites": [["Fe", "2a", 0, 0, 0], ["Pd", "2c", 0, 0.5, 0.25], ["Br", "8g", 0.1743, 0.1962, 0.2428]], "relaxed_in": "r²SCAN+U+rVV10 (U = 2.5 eV on Fe)", "starting_structure": "a calculated one from the Alexandria database"}, "values": {"band_gap_eV": 2.34, "gap_type": "direct", "least_direct_gap_eV": 2.34, "sizes_of_the_largest_moments_within_atomic_spheres_μB": {"Fe": 3.56}}, "ground_state": {"method": "r²SCAN+U+rVV10", "program": "dft", "energy_above_hull_meV_per_atom": 92, "band_gap_eV": 1.47, "magnetic_order": "antiferromagnetic"}, "run_times": {"this_property": ["HSE06 single point with band energies (12 atoms, 3×3×3 k-mesh, bands at 5 k-points, spin-polarised): 62 s on 16 vCPUs (Intel Xeon)."]}}